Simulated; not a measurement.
{"series": "Defects on Sn's site in SnO2, at a charge of −3, as scatterers of heat", "what_changes": "the guest", "about": "These values are gathered from the members' own records, and the series may have further members that aren't given here. A pair of members is compared in the methods that have both. The methods disagree on it if two put it in opposite orders, each by more than any stated margin, and it's otherwise too close to tell if one is within that margin. Signs are counted likewise. A percentage is null where the mean size is within the margin. Agreement between methods doesn't show that they're right.", "quantities": [{"quantity": "the thermal resistivity that 1e20 defects per cm³ add at 300 K, in m K/kW", "methods_and_checks": ["Each value is from VASP's force constants in that method, our T-matrix for one defect, and phono3py's Boltzmann equation, with our own sum over the three lowest branches. HSE06 and PBEsol take part of their force constants from r²SCAN, so the three aren't independent. Scattering by free carriers is left out, and for dopants that give them the measured added resistivity is typically four times r²SCAN's. For other impurities r²SCAN's is typically off by a factor of 1.6, either way. Both missed our pass mark of 1.5. Defects nearly always lower the conductivity, so the tally of signs says little here."], "members": [{"member": "Li", "r²SCAN": 11.7, "HSE06": 11.6, "PBEsol": 13.6}, {"member": "Na", "r²SCAN": 9.03, "HSE06": 8.89, "PBEsol": 10.8}], "agreement": {"all methods": {"on_each_member's_sign": {"agree": 2, "disagree": 0}, "on_each_pair's_order": {"agree": 1, "disagree": 0}}, "HSE06 against r²SCAN": {"on_each_member's_sign": {"agree": 2, "disagree": 0}, "on_each_pair's_order": {"agree": 1, "disagree": 0}, "mean_difference": -0.12, "mean_absolute_difference_as_percent_of_the_mean_size": 1.2, "mean_absolute_difference_in_changes_between_members_as_percent_of_their_mean_size": 1.5}, "PBEsol against r²SCAN": {"on_each_member's_sign": {"agree": 2, "disagree": 0}, "on_each_pair's_order": {"agree": 1, "disagree": 0}, "mean_difference": 1.84, "mean_absolute_difference_as_percent_of_the_mean_size": 17.7, "mean_absolute_difference_in_changes_between_members_as_percent_of_their_mean_size": 4.9}}}, {"quantity": "the fall in the conductivity, as a mean over directions, at 300 K with 1e20 defects per cm³, in per cent", "methods_and_checks": ["Each value is from VASP's force constants in that method, our T-matrix for one defect, and phono3py's Boltzmann equation, with our own sum over the three lowest branches. HSE06 and PBEsol take part of their force constants from r²SCAN, so the three aren't independent. Scattering by free carriers is left out, and for dopants that give them the measured added resistivity is typically four times r²SCAN's. For other impurities r²SCAN's is typically off by a factor of 1.6, either way. Both missed our pass mark of 1.5. Defects nearly always lower the conductivity, so the tally of signs says little here."], "members": [{"member": "Li", "r²SCAN": 35.6, "HSE06": 35.8, "PBEsol": 34.4}, {"member": "Na", "r²SCAN": 30.0, "HSE06": 29.9, "PBEsol": 29.5}], "agreement": {"margin": 1.0, "all methods": {"on_each_member's_sign": {"agree": 2, "disagree": 0}, "on_each_pair's_order": {"agree": 1, "disagree": 0}}, "HSE06 against r²SCAN": {"on_each_member's_sign": {"agree": 2, "disagree": 0}, "on_each_pair's_order": {"agree": 1, "disagree": 0}, "mean_difference": 0.05, "mean_absolute_difference_as_percent_of_the_mean_size": 0.5, "mean_absolute_difference_in_changes_between_members_as_percent_of_their_mean_size": 5.4}, "PBEsol against r²SCAN": {"on_each_member's_sign": {"agree": 2, "disagree": 0}, "on_each_pair's_order": {"agree": 1, "disagree": 0}, "mean_difference": -0.85, "mean_absolute_difference_as_percent_of_the_mean_size": 2.6, "mean_absolute_difference_in_changes_between_members_as_percent_of_their_mean_size": 12.5}}}, {"quantity": "the guest's mean stiffness against being moved alone, as a change in per cent from that of the atom that it replaces", "methods_and_checks": ["Each value is from VASP's force constants in that method, our T-matrix for one defect, and phono3py's Boltzmann equation, with our own sum over the three lowest branches. HSE06 and PBEsol take part of their force constants from r²SCAN, so the three aren't independent. Scattering by free carriers is left out, and for dopants that give them the measured added resistivity is typically four times r²SCAN's. For other impurities r²SCAN's is typically off by a factor of 1.6, either way. Both missed our pass mark of 1.5."], "members": [{"member": "Li", "r²SCAN": -89.0, "HSE06": -89.0, "PBEsol": -88.0}, {"member": "Na", "r²SCAN": -70.0, "HSE06": -72.0, "PBEsol": -70.0}], "agreement": {"margin": 2.0, "all methods": {"on_each_member's_sign": {"agree": 2, "disagree": 0}, "on_each_pair's_order": {"agree": 1, "disagree": 0}}, "HSE06 against r²SCAN": {"on_each_member's_sign": {"agree": 2, "disagree": 0}, "on_each_pair's_order": {"agree": 1, "disagree": 0}, "mean_difference": -1.0, "mean_absolute_difference_as_percent_of_the_mean_size": 1.3, "mean_absolute_difference_in_changes_between_members_as_percent_of_their_mean_size": 10.5}, "PBEsol against r²SCAN": {"on_each_member's_sign": {"agree": 2, "disagree": 0}, "on_each_pair's_order": {"agree": 1, "disagree": 0}, "mean_difference": 0.5, "mean_absolute_difference_as_percent_of_the_mean_size": 0.6, "mean_absolute_difference_in_changes_between_members_as_percent_of_their_mean_size": 5.3}}}]}